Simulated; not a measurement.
{"formula": "SnS2", "space_group": "P-3m1", "property": "the gap and the moments in a hybrid functional", "method": {"name": "a hybrid functional, starting from the crystal as relaxed in r²SCAN+rVV10", "program": "dft", "settings": {"hybrid": "PBE0"}, "run_in": "PBE0", "as_run": ["The DFT code calculated the crystal as relaxed in r²SCAN+rVV10, with no atom moved, in PBE0, which has 25% exact exchange at every range, with the rest of exchange and correlation from PBE."], "in_general": "Bands and any moments are made self-consistent in the hybrid from the ground state's magnetic order, with atoms held and without spin–orbit coupling. The less a crystal screens, the more exact exchange it needs. In our tests against 125 nonmagnetic solids' measured gaps, HSE06 was mostly nearer where PBE0 gave under 5 eV, which averaged 0.5 too wide. PBE0 was nearer above. Beyond 6.5 eV both fell short. The DFT code gives the levels and the moments, and our own scripts find the band edges among them."}, "notes": ["The DFT code calculated the crystal as relaxed in r²SCAN+rVV10, with no atom moved, in PBE0, which has 25% exact exchange at every range, with the rest of exchange and correlation from PBE."], "values": {"band_gap_by_PBE0_in_eV": 3.02}, "structure": {"cell": {"a": 3.661, "c": 5.965}, "sites": [["Sn", "1a", 0, 0, 0], ["S", "2d", "1/3", "2/3", 0.2455]], "relaxed_in": "r²SCAN+rVV10", "starting_structure": "a measured one from the Crystallography Open Database"}, "notes_on_the_results": {"notes": ["Band gap (PBE0): 3.02 eV, indirect, from a point near k = (0.09, 0.09, 0) to a point near k = (0, 0.47, 0.31). The least direct gap is 3.44 eV, at a point near k = (0, 0.46, 0.24). r²SCAN+rVV10's own gap is 1.73 eV, and its least direct gap is 2.20 eV. Here k is in the reciprocal axes of the conventional cell."]}, "run_times": {"this_calculation": ["PBE0 single point with band energies (3 atoms, 196 k-points, bands at 6 k-points): 25 s on 16 vCPUs (AMD EPYC)."]}}